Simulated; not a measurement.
{"formula": "K4CaPu3O12", "space_group": "Im-3m", "property": "a calculation that gave no result", "of": {"calculation": "harmonic phonons", "settings": {"functional": "r2SCAN", "listed": true}}, "method": {"name": "harmonic phonons, for the crystal as relaxed in r²SCAN", "program": "dft"}, "notes": ["The remaining notes are on the crystal's structure and ground state.", "A partly filled 5f shell has several states in r²SCAN, and a calculation can end in one that is up to 0.1 eV per atom above the lowest, with another gap and another ranking of the magnetic orders.", "r²SCAN puts the filled 5f levels of plutonium too high and the empty ones too low, so the real gap may be much wider than r²SCAN's, as it was by 1.5 to 2 eV in our tests of three dioxides.", "The ground state's two gaps alone don't show whether spin–orbit coupling has inverted the bands.", "With spin–orbit coupling a gap in r²SCAN is usually too narrow, unless the bands are inverted, so it needn't be nearer the real one than the gap without.", "r²SCAN can choose the wrong magnetic order, or give one to a crystal that really has none."], "caution": "The crystal's structure or ground state is in some doubt; see the notes after the results.", "structure": {"cell": {"a": 8.507}, "sites": [["K", "8c", 0.25, 0.25, 0.25], ["Ca", "2a", 0, 0, 0], ["Pu", "6b", 0, 0.5, 0.5], ["O", "12d", 0.25, 0, 0.5], ["O", "12e", 0.2749, 0, 0]], "relaxed_in": "r²SCAN", "starting_structure": "a calculated one from the Alexandria database"}, "ground_state": {"method": "r²SCAN", "program": "dft", "energy_above_hull_meV_per_atom": 0, "magnetic_order": "ferromagnetic"}, "notes_on_the_results": {"notes": ["It was stopped before it finished.", "The remaining notes are on the crystal's structure and ground state.", "The ground state's moments on plutonium are the spins alone, without the orbital moments that spin–orbit coupling brings. The real moments on plutonium, and their order, may be quite different, or they may vanish."]}, "run_times": {"this_calculation": ["r²SCAN single point, 17 runs (spin-polarised): from 7.8 min (20 atoms, 6×6×6 k-mesh) to 54 min (40 atoms, 108 k-points) on 32 vCPUs, summing to 7.2 h.", "r²SCAN single point (20 atoms, 6×6×6 k-mesh, spin-polarised): 21 s on 16 vCPUs (Intel Xeon).", "r²SCAN single point, with its SCF unconverged, 21 runs (40 atoms, 108 k-points, spin-polarised): 28 to 97 min each on 16 vCPUs, summing to 21 h.", "PBEsol+U single point, 5 runs (20 atoms, spin-polarised): from 13 s (3×3×3 k-mesh) to 21 s (5×5×5 k-mesh) on 4 vCPUs (Intel Xeon), summing to 75 s.", "PBEsol+U search for the lowest filling of the orbitals, 2 runs (20 atoms, 2×2×2 k-mesh, spin-polarised, light settings): 8 s to 1.9 min each on 4 vCPUs (Intel Xeon).", "PBEsol+U relaxation (20 atoms, 3×3×3 k-mesh, spin-polarised, 4 steps): 49 s on 4 vCPUs (Intel Xeon).", "PBEsol+U single point with band energies (20 atoms, 5×5×5 k-mesh, bands at 21 k-points, spin-polarised): 10 s on 16 vCPUs (Intel Xeon).", "PBEsol+U single point with band energies, 2 runs (20 atoms, 5×5×5 k-mesh, spin-polarised): 50 s (bands at 20 k-points) and 55 s (bands at 12 k-points) on 4 vCPUs (Intel Xeon).", "PBEsol+U DFPT permittivity and Born charges with their ground state (20 atoms, 5×5×5 k-mesh, 6×6×6 k-mesh for the field's response in a reduced basis, spin-polarised): 4.3 min on 16 vCPUs (Intel Xeon).", "Together these used 573 vCPU-hours."]}}